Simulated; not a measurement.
{"formula": "ZnFe2O4", "space_group": "P3m1", "property": "Bader charges", "method": {"name": "r²SCAN+U (U = 2.5 eV on Fe), with Bader's analysis of the density", "program": "our DFT code", "known_error": "In our tests on over 100 crystals, our DFT code's and VASP's mean charges of an element differed by 0.01 e in the median, and by about 0.3 e at most, in perchlorates, where our DFT code's match a calculation with all the electrons."}, "notes": ["Sites are numbered by element in the order of the structure's list, and are given only where an element's atoms differ by 0.05 e or more.", "A Bader charge is not an oxidation state: in a salt it's usually smaller, and in an alloy it also counts how the atoms share the space.", "Our own script averages the atoms' charges, and gives any maximum of the density on a bond between two like atoms of a non-metal or metalloid to those atoms.", "The remaining notes are on the crystal's structure and ground state.", "In our tests on oxides, the gap in r²SCAN with a U missed measured ones by 0.5 eV on average, and was about as often too wide as too narrow.", "r²SCAN+U can choose the wrong magnetic order, or give one to a crystal that really has none."], "structure": {"cell": {"a": 5.971, "c": 14.626}, "sites": [["Zn", "1a", 0, 0, 0], ["Zn", "1a", 0, 0, 0.2496], ["Zn", "1a", 0, 0, 0.623], ["Zn", "1b", "1/3", "2/3", 0.3355], ["Zn", "1b", "1/3", "2/3", 0.58], ["Zn", "1c", "2/3", "1/3", 0.917], ["Fe", "1b", "1/3", "2/3", 0.9597], ["Fe", "1c", "2/3", "1/3", 0.2935], ["Fe", "1c", "2/3", "1/3", 0.6682], ["Fe", "3d", 0.1671, 0.8329, 0.7913], ["Fe", "3d", 0.5002, 0.4998, 0.1258], ["Fe", "3d", 0.8352, 0.1648, 0.4594], ["O", "1a", 0, 0, 0.3841], ["O", "1a", 0, 0, 0.8636], ["O", "1b", "1/3", "2/3", 0.1995], ["O", "1b", "1/3", "2/3", 0.7173], ["O", "1c", "2/3", "1/3", 0.0514], ["O", "1c", "2/3", "1/3", 0.5385], ["O", "3d", 0.156, 0.844, 0.5354], ["O", "3d", 0.1796, 0.8204, 0.045], ["O", "3d", 0.4858, 0.5142, 0.8719], ["O", "3d", 0.5142, 0.4858, 0.3792], ["O", "3d", 0.8195, 0.1805, 0.2053], ["O", "3d", 0.8388, 0.1612, 0.7143]], "relaxed_in": "r²SCAN+U (U = 2.5 eV on Fe)", "starting_structure": "a calculated one from the Materials Project"}, "values": {"mean_charges_e": {"Zn": 1.35, "Fe": 1.91, "O": -1.29}, "charges_of_unlike_sites_e": {"Fe1": 1.92, "Fe2": 1.92, "Fe3": 1.84, "Fe4": 1.92, "Fe5": 1.92, "Fe6": 1.92}, "mean_basin_volumes_Å3": {"Zn": 10.4, "Fe": 7.7, "O": 12.4}}, "ground_state": {"method": "r²SCAN+U", "program": "our DFT code", "energy_above_hull_meV_per_atom": 5, "magnetic_order": "ferrimagnetic"}, "run_times": {"this_property": ["Our DFT code, r²SCAN+U single point with Bader charges (42 atoms, 196 k-points, spin-polarised): 2.9 min on 16 vCPUs (Intel Xeon)."]}}